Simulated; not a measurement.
{"formula": "LaPdF6", "space_group": "Fm-3m", "property": "altermagnetism and spin splitting", "method": {"name": "r²SCAN", "program": "dft", "known_error": "Its classing of a given order agreed with a second analysis for all 137 antiferromagnets in our tests, so it is as sure as the calculated order and structure."}, "notes": ["These values belong to the calculated collinear order, which may well not be the real one, and another order would have others.", "The remaining notes are on the crystal's structure and ground state.", "r²SCAN can choose the wrong magnetic order, or give one to a crystal that really has none."], "caution": "The crystal's structure or ground state is in some doubt; see the notes after the results.", "structure": {"cell": {"a": 8.683}, "sites": [["La", "4a", 0, 0, 0], ["Pd", "4b", 0.5, 0.5, 0.5], ["F", "24e", 0.2674, 0, 0]], "relaxed_in": "r²SCAN", "starting_structure": "a calculated one from the Alexandria database"}, "values": {"is_altermagnet": false, "largest_spin_moment_within_a_sphere_μB": 0.63}, "ground_state": {"method": "r²SCAN", "program": "dft", "energy_above_hull_meV_per_atom": 149, "magnetic_order": "antiferromagnetic", "kind_of_order_is_decided_in_this_method": false}, "notes_on_the_results": {"notes": ["In the calculated order, spins are opposed in 2/3 of the Pd–Pd pairs at 6.14 Å and in none at 8.68 Å. The real crystal's pattern can be another.", "It isn't an altermagnet, since a translation takes one spin's atoms to the other's, which makes the two spins' bands the same at every k-point. None of the orders that were searched is one.", "The remaining notes are on the crystal's structure and ground state.", "The magnetic order is undecided, since the lowest states are too close to rank with confidence.", "A distortion to a lower symmetry strains the crystal by up to 1.1% and shifts atoms by up to 0.08 Å, which is averaged out in the structure that is given.", "Without a U, the gap in r²SCAN of a compound with moments on an open d shell can be several times too narrow."]}}